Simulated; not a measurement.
{"formula": "SrTiO3", "space_group": "Pm-3m", "property": "the optical frequencies, with the atoms that move in each", "method": {"name": "lattice dynamics at Γ, starting from the crystal as relaxed in LAK", "program": "VASP 6.6.1", "run_in": "LAK", "as_run": ["VASP calculated the vibrations at Γ from displacements in LAK, for the relaxed crystal."], "in_general": "The harmonic frequencies at the zone centre of the primitive cell are calculated in the ground state's own method and magnetic order, for a metal or an insulator. They leave out the longitudinal shift, anharmonicity and the rest of the zone, so they can't show that a crystal is stable. Against 15 or more crystals' measurements, r²SCAN's and HSE06's highest frequency was typically 2 or 3% off, more if soft. Our DFT code gives the force constants, or VASP the forces on displaced atoms, from which our own scripts take them. The scripts impose the crystal's symmetry and the acoustic sum rule, and find the modes.", "caveats": ["An imaginary frequency means that in LAK the crystal would distort along that vibration."]}, "notes": ["VASP calculated the vibrations at Γ from displacements in LAK, for the relaxed crystal."], "caution": "Some of these results are doubtful; see the notes after them.", "values": {"lowest_optical_vibration_at_Γ_in_cm⁻¹": -97, "highest_vibration_at_Γ_without_the_longitudinal_shift_in_cm⁻¹": 532}, "structure": {"cell": {"a": 3.935}, "sites": [["Sr", "1a", 0, 0, 0], ["Ti", "1b", 0.5, 0.5, 0.5], ["O", "3c", 0, 0.5, 0.5]], "relaxed_in": "LAK", "starting_structure": "a measured one from the Crystallography Open Database"}, "notes_on_the_results": {"notes": ["Optical vibrations at Γ in cm⁻¹, each with the element that has the largest share of its kinetic energy: 97i (×3, 64% O), 166 (×3, 49% Sr), 259 (×3, 100% O), 532 (×3, 99% O). In a polar crystal these are the transverse frequencies.", "An imaginary frequency means that in LAK the crystal would distort along that vibration. Moving the atoms along the vibration at 97i cm⁻¹ would lower the space group to P4mm, R3m or Amm2, or further, depending on how its components are combined.", "With an imaginary vibration, no element's frequency in step with its copies is given, nor the root mean square of all."]}, "run_times": {"this_calculation": ["VASP, LAK forces in one displaced cell for Γ phonons, 8 runs (5 atoms, 256 k-points): 28 to 51 s each on 16 vCPUs, summing to 5.4 min."]}}